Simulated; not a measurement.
{"formula": "La2IrSn", "space_group": "Cmcm", "property": "plasma frequency and Fermi velocity", "method": {"name": "r²SCAN", "program": "The DFT code and BoltzTraP2 26.3.1", "known_error": "In our tests on 28 metals, its plasma frequencies missed the measured ones by 13% in the median and were mostly too high, most of all in the magnets Fe and FeSn, at 1.7 and 2.6 times the measured."}, "notes": ["BoltzTraP2 interpolated the bands from 1065 irreducible k-points. The sums over the Fermi surface are at 300 K, without spin–orbit coupling. The plasma frequency is Drude's, unscreened. All electrons are taken to have one mean free path λ, which isn't calculated. Correlations that make electrons heavier are left out."], "structure": {"cell": {"a": 4.137, "b": 15.094, "c": 7.392}, "sites": [["La", "8f", 0, 0.1408, 0.0002], ["Ir", "4c", 0, 0.3129, 0.25], ["Sn", "4c", 0, 0.4998, 0.25]], "relaxed_in": "r²SCAN", "starting_structure": "a calculated one from the Alexandria database"}, "values": {"plasma_frequency_eV": 3.39, "rms_fermi_velocity_1e5_m_per_s": 5.2, "resistivity_times_mean_free_path_1e-16_ohm_m2": 24.9, "lowest_plasma_frequency_eV": 1.98, "highest_plasma_frequency_eV": 4.28, "resistivity_times_mean_free_path_along_best_axis_1e-16_ohm_m2": 19.4, "resistivity_times_mean_free_path_along_worst_axis_1e-16_ohm_m2": 47.2}, "ground_state": {"method": "r²SCAN", "program": "dft", "energy_above_hull_meV_per_atom": 59, "magnetic_order": "none"}, "notes_on_the_results": {"notes": ["The plasma frequency is 4.28 eV along c, 3.48 along a and 1.98 along b, with a root mean square of 3.39. On their own k-mesh, these sums have 0.47 states per eV and atom at the Fermi level.", "The resistivity times λ is 19.4 × 10⁻¹⁶ Ω m² along c, 20.9 along a and 47.2 along b, with a harmonic mean of 24.9."]}, "run_times": {"this_property": ["r²SCAN single point with band energies (8 atoms, 192 k-points, bands at 80 k-points): 28 s on 4 vCPUs (AMD EPYC).", "r²SCAN single point with band energies, 6 runs (8 atoms, 192 k-points): from 13 s (bands at 195 k-points) to 36 s (bands at 1,065 k-points) on 16 vCPUs (AMD EPYC), summing to 1.9 min.", "BoltzTraP2, band interpolation and Boltzmann transport, 4 runs (8 atoms, 6 bands): from 5 s (80 irreducible k-points) to 8 s (1,065 irreducible k-points) on 4 vCPUs (AMD EPYC), summing to 23 s.", "Together these used 34 vCPU-minutes."]}}